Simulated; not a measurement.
{"formula": "SrPuN2", "space_group": "P6_3/mmc", "property": "band gap", "method": {"name": "HSE06, without phonons or spin–orbit coupling", "program": "dft", "known_error": "We have no test on such magnets, and in our tests on four magnetic dioxides of actinides HSE06 missed the measured gap by 0.3 eV on average."}, "notes": ["Spin–orbit coupling, which is left out, splits the 5f bands of plutonium, and may change this gap markedly.", "HSE06 with spin–orbit coupling isn't set up here for magnets.", "The remaining notes are on the crystal's structure and ground state.", "A partly filled 5f shell has several states in r²SCAN, and a calculation can end in one that is up to 0.1 eV per atom above the lowest, with another gap and another ranking of the magnetic orders.", "r²SCAN puts the filled 5f levels of plutonium too high and the empty ones too low, so the real gap may be much wider than r²SCAN's.", "The ground state's two gaps alone don't show whether spin–orbit coupling has inverted the bands.", "r²SCAN can choose the wrong magnetic order, or give one to a crystal that really has none."], "caution": "The crystal's structure or ground state is in some doubt; see the notes after the results.", "values": {"band_gap_eV": 1.19, "gap_type": "direct", "valence_top_at": "M", "conduction_bottom_at": "M", "least_direct_gap_eV": 1.19, "band_gap_with_spin_orbit_eV": null}, "structure": {"cell": {"a": 3.578, "c": 11.875}, "sites": [["Sr", "2c", "1/3", "2/3", 0.25], ["Pu", "2a", 0, 0, 0], ["N", "4f", "1/3", "2/3", 0.6]], "relaxed_in": "r²SCAN", "starting_structure": "a calculated one from the Alexandria database"}, "ground_state": {"method": "r²SCAN", "program": "dft", "energy_above_hull_meV_per_atom": 8, "band_gap_eV": 0.4, "band_gap_with_spin_orbit_eV": 0.16, "magnetic_order": "ferromagnetic"}, "notes_on_the_results": {"notes": ["Both edges belong to the majority spin.", "The remaining notes are on the crystal's structure and ground state.", "The crystal lies 8 meV per atom above another structure of this formula, one built by analogy with a form of SrCeN₂, in space group R-3m.", "The ground state's moments on plutonium are the spins alone, without the orbital moments that spin–orbit coupling brings. The real moments on plutonium, and their order, may be quite different, or they may vanish.", "The gap depends on the magnetic order: on the k-points of the final runs in r²SCAN, an order with opposed spins at +4.3 meV per Pu has a gap about 0.3 eV wider than the given order's.", "A run with spin–orbit coupling can settle in several states, so it was started both afresh and from the saved density of a run without the coupling. The start from the density gives the values with the coupling, since it ended 180 meV per Pu atom below the fresh start, which had no gap, or one under 0.05 eV. These starts can't rule out a still lower state. Each run that read the density was on the DFT code, and its time includes a repeat of the run that saved it."]}, "run_times": {"this_property": ["HSE06 single point, 2 runs (8 atoms, 72 k-points, spin-polarised): 42 s to 2.7 min each on 16 vCPUs (Intel Xeon).", "PBEsol+U single point, 2 runs (8 atoms, 32 k-points, spin-polarised): 9 to 12 s each on 4 vCPUs (Intel Xeon).", "PBEsol+U search for the lowest filling of the orbitals (8 atoms, 32 k-points, spin-polarised, light settings): 1.9 min on 4 vCPUs (Intel Xeon).", "Together these used 63 vCPU-minutes."]}}